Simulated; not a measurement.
{"formula": "Hf2PtSi2", "space_group": "P4/mbm", "property": "band gap", "method": {"name": "HSE06, without phonons or spin–orbit coupling", "program": "dft", "known_error": "In our tests HSE06 closed several narrow gaps, of up to 0.3 eV, and an optical one of 0.75 eV. A zero can also be false where the real crystal has a lower symmetry."}, "values": {"band_gap_eV": 0.0, "band_gap_with_spin_orbit_eV": null}, "structure": {"cell": {"a": 6.345, "c": 4.056}, "sites": [["Hf", "4g", 0.1708, 0.6708, 0], ["Pt", "2b", 0, 0, 0.5], ["Si", "4h", 0.3699, 0.8699, 0.5]], "relaxed_in": "r²SCAN", "starting_structure": "a calculated one from the Alexandria database"}, "ground_state": {"method": "r²SCAN", "program": "dft", "energy_above_hull_meV_per_atom": 48, "band_gap_eV": 0.0, "band_gap_with_spin_orbit_eV": 0.0, "magnetic_order": "none"}, "notes_on_the_results": {"notes": ["HSE06 with spin–orbit coupling wasn't run, since so plain a metal would have no gap with it either."]}, "run_times": {"this_property": ["HSE06 single point with band energies (10 atoms, 108 k-points, bands at 9 k-points): 27 s on 16 vCPUs (Intel Xeon)."]}}